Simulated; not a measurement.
{"material": "A free film of rock salt (Fm-3m) MgO with (100) faces, 6 layers of cations thick, at its crystal's own lattice, bare", "series": ["A free film of rock salt (Fm-3m) MgO with (100) faces, at its crystal's own lattice, bare. What changes is the thickness.", "A free film of a compound in the phase rock salt (Fm-3m) with (100) faces, 6 layers of cations thick, at its crystal's own lattice, bare. What changes is the compound."], "method": "Plane-wave PAW DFT in VASP 6.6.1, with static nuclei and a 600 eV cutoff, on a neutral periodic film of Mg6O6 with 14 Å of vacuum and a dipole correction. It was cut from the crystal's r²SCAN+rVV10 structure (indexed on a cell of 4.187, 4.187 and 4.187 Å at 90.0°, 90.0° and 90.0°), with a face of 2.961 × 2.961 Å at 90.0°. Energies are on a 3×5 k-mesh that is shifted off Γ. Levels are on a 6×6 one with Γ, which can miss a band's edge, and so are HSE06's energies, as differences from r²SCAN+rVV10's. One-shot HSE06 is HSE06's energy and levels on r²SCAN+rVV10's orbitals, without self-consistency. There is no vibrational energy, substrate or electrode. The learned potential PET-MAD, with an electrostatic term of ours, relaxed 114 arrangements of a face on 1 cut between the layers of cations, with the inside held, and then 10 whole films. With its steps, r²SCAN+rVV10 relaxed 1 structure. No larger cell was searched, and no other phase unless the film fell into it. Every atom was free, with no symmetry. The other functionals' values are single points on that structure and on its crystal's. By our own marks, a film keeps its phase if at most a twentieth of its middle layers' bonds break, as few are new, and as vectors they lie within 0.35 Å of the crystal's on average. A bond that moves by over 1.2 Å counts as broken.", "known_errors": ["r²SCAN+rVV10's bare surface energies, as means over Wulff shapes, against 17 measured on oxides, nearly all by calorimetry on powders: 28% off on average (our mark is 25%), and 7 are too large in size; the changes between them are 79% off (mark 50%), and 37 of 49 go the right way. This missed our marks. The measurements disagree too: monoclinic ZrO2 has 3.45 J/m² by its heat of solution (Radha et al., 2009), and 1.93 by that of adsorbing water (Drazin and Castro, 2015).", "r²SCAN+rVV10's shifts of the outer atoms, against 18 from diffraction on TiO2, Al2O3, MgO and ZnO: 64% off on average (our mark is 40%), and 12 are too large in size; 16 of 18 have the right sign. This missed our marks.", "The crystals' ionisation energies in HSE06, one-shot or self-consistent, against 9 from photoemission on oxides and GaN: 7% off on average (our mark is 10%), and 3 are too large in size; the changes between them are 71% off (mark 50%), and 24 of 27 go the right way. This missed our marks.", "A search with twice the effort, from another seed, found a lower form, by over 0.02 J/m², in 0 of 40 bare films that keep their phase. The largest gain was 0.00 J/m², or 0% of their mean surface energy.", "The records give the forms so found, but a film with no such start may have missed as much.", "In PBEsol, Quantum ESPRESSO's energies for each area differ from VASP's by 1.1% on average, in 82 of our bare films.", "On average over the 12 of our bare MgO films that had both, one-shot HSE06 differs from self-consistent HSE06 by 0.3% in the energy for each area, +0.18 eV (+3.1%) in the ionisation energy and +0.05 eV (+1.3%) in the gap."], "thickness_at_the_crystal's_density_nm": 1.26, "r²SCAN+rVV10_phase": "Of the 24 bonds that its middle has as cut, it has broken 0, and it has made 0 new. As vectors they lie 0.00 Å from the crystal's. The coordination there is 6.0. So it keeps its phase.", "energies": {"about": "The film's energy over that of its crystal, for the area of its two faces, so it's their mean.", "surface_energy_J_per_m2": {"r²SCAN+rVV10": 1.283, "r²SCAN": 1.097, "PBEsol": 0.999, "LDA": 1.196, "one-shot HSE06": 0.98, "HSE06": 0.977, "spread_as_percent_of_the_main_value": 24}, "the_compound's_usual_phase": "rock salt (Fm-3m)", "the_film's_energy_over_that_phase's_crystal_meV_per_cation": {"r²SCAN+rVV10": 233.9, "r²SCAN": 200.0, "PBEsol": 182.2, "LDA": 218.0, "one-shot HSE06": 178.7, "HSE06": 178.1}}, "r²SCAN+rVV10_stress": {"about": "The film's stress beyond its crystal's, as the mean of its two faces. It's positive where a face would shrink, and x is along the cell's first axis.", "surface_stress_N_per_m": {"xx": 3.5, "yy": 3.5, "xy": 0.0}}, "levels_eV": {"the_top's_vacuum_over_the_bottom's": {"r²SCAN+rVV10": 0.01, "r²SCAN": 0.01, "PBEsol": 0.01, "LDA": 0.01, "HSE06": 0.01}, "about_the_edges": "Against the vacuum beside each face. The film's own edges are its last filled and first empty levels, wherever in the film they lie. The crystal's edges are those of the bulk, placed by the mean potential at the middle layers' cations, so they leave out surface states and confinement.", "the_film's_own_edges": {"r²SCAN+rVV10": {"top": {"ionisation_energy": 5.48, "electron_affinity": 1.23}, "bottom": {"ionisation_energy": 5.47, "electron_affinity": 1.22}, "gap": 4.25}, "one-shot HSE06": {"top": {"ionisation_energy": 6.26, "electron_affinity": 1.18}, "bottom": {"ionisation_energy": 6.25, "electron_affinity": 1.17}, "gap": 5.08}, "HSE06": {"top": {"ionisation_energy": 6.1, "electron_affinity": 1.09}, "bottom": {"ionisation_energy": 6.09, "electron_affinity": 1.08}, "gap": 5.01}}, "the_crystal's_edges": {"r²SCAN+rVV10": {"top": {"ionisation_energy": 5.46, "electron_affinity": -0.28}, "bottom": {"ionisation_energy": 5.46, "electron_affinity": -0.29}, "gap": 5.75}, "one-shot HSE06": {"top": {"ionisation_energy": 6.24, "electron_affinity": -0.35}, "bottom": {"ionisation_energy": 6.24, "electron_affinity": -0.36}, "gap": 6.6}, "HSE06": {"top": {"ionisation_energy": 6.07, "electron_affinity": -0.56}, "bottom": {"ionisation_energy": 6.07, "electron_affinity": -0.57}, "gap": 6.63}}}, "r²SCAN+rVV10_structure": {"about": "Coordinations are Hoppe's effective ones, with their weighted bond lengths. An anion's charge is Bader's, with its hydrogens'. A face's anions are those down to 1.2 Å under its outer layer of cations.", "space_group_within_0.05_A": "P4/nmm", "its_cut_leaves_two_like_faces": true, "the_crystal": {"coordination": 6.0, "bond_A": 2.093, "bader_charge_e": 1.67, "anions": ["1 O on 6 cations at 2.09 Å, -1.67 e"]}, "layers_of_cations_from_the_top": {"coordination": [5.0, 6.0, 6.0, 6.0, 6.0, 5.0], "bond_A": [2.09, 2.097, 2.093, 2.093, 2.097, 2.09], "bader_charge_e": [1.68, 1.67, 1.67, 1.67, 1.67, 1.68]}, "spacings_between_them_A": [2.071, 2.097, 2.092, 2.097, 2.071], "their_changes_from_the_crystal's_percent": [-1.1, 0.2, -0.1, 0.2, -1.1], "each_face's_anions_and_any_foreign_ones_inside": {"top": ["1 O on 5 cations at 2.10 Å, -1.68 e"], "bottom": ["1 O on 5 cations at 2.10 Å, -1.68 e"]}, "cell_A": [[2.961, 0.0, 0.0], [0.0, 2.961, 0.0], [0.0, 0.0, 24.5]], "fractional_positions": {"O": "0.5019 0.4956 0.7146; 0.0019 0.9957 0.6280; 0.5018 0.4958 0.5427; 0.0018 0.9957 0.4573; 0.5017 0.4957 0.3720; 0.0017 0.9956 0.2854", "Mg": "0.0019 0.9957 0.7128; 0.5019 0.4958 0.6283; 0.0018 0.9958 0.5427; 0.5017 0.4958 0.4573; 0.0017 0.9958 0.3717; 0.5017 0.4957 0.2872"}}, "run_times": ["a crystal's r²SCAN+rVV10 relaxation in VASP, with steps from PET-MAD (2 atoms): 89 s on 8 vCPUs (AMD EPYC).", "a search of the faces with the learned potential PET-MAD, 2 runs (12 atoms): 46 to 70 s each on 16 vCPUs (Intel Xeon).", "a film's r²SCAN+rVV10 relaxation in VASP, with steps from PET-MAD (12 atoms): 277 s on 8 vCPUs (AMD EPYC).", "a film's single points in VASP, in r²SCAN+rVV10, r²SCAN, PBEsol and the LDA, with Bader's charges by critic2 (12 atoms): 191 s on 8 vCPUs (Intel Xeon).", "a film's one-shot HSE06 single point in VASP, after one in r²SCAN+rVV10 (12 atoms): 198 s on 8 vCPUs (AMD EPYC).", "a film's HSE06 single point in VASP, after one in r²SCAN+rVV10 (12 atoms): 312 s on 32 vCPUs (Intel Xeon).", "a crystal's single points in VASP, in r²SCAN+rVV10, r²SCAN, PBEsol and the LDA, with Bader's charges by critic2, 2 runs (2 atoms): 55 to 153 s each on 8 vCPUs (AMD EPYC).", "a crystal's one-shot HSE06 single point in VASP, after one in r²SCAN+rVV10, 2 runs (2 atoms): 62 to 71 s each on 8 vCPUs (AMD EPYC).", "a crystal's HSE06 single point in VASP, after one in r²SCAN+rVV10, 2 runs (2 atoms): 338 to 366 s each on 16 vCPUs (AMD EPYC)."]}